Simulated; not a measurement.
{"formula": "CsCrF4", "space_group": "P-62m", "property": "Bader charges", "method": {"name": "r²SCAN+U (U = 1 eV on Cr), with Bader's analysis of the density", "program": "our DFT code", "known_error": "In our tests on over 100 crystals, our DFT code's and VASP's mean charges of an element differed by 0.01 e in the median, and by about 0.3 e at most, in perchlorates, where our DFT code's match a calculation with all the electrons."}, "notes": ["A Bader charge is not an oxidation state: in a salt it's usually smaller, and in an alloy it also counts how the atoms share the space.", "Our own script averages the atoms' charges, and gives any maximum of the density on a bond between two like atoms of a non-metal or metalloid to those atoms.", "The remaining notes are on the crystal's structure and ground state.", "In our tests on five chlorides and bromides, the gap in r²SCAN with a U was up to 1.5 eV too narrow. We have tested no fluoride, whose gap may be several eV too narrow.", "r²SCAN+U can choose the wrong magnetic order, or give one to a crystal that really has none."], "caution": "The crystal's structure or ground state is in some doubt; see the notes after the results.", "structure": {"cell": {"a": 9.609, "c": 3.881}, "sites": [["Cs", "3f", 0.4272, 0, 0], ["Cr", "3g", 0.7746, 0, 0.5], ["F", "3f", 0.7785, 0, 0], ["F", "3g", 0.1676, 0, 0.5], ["F", "6k", 0.1613, 0.7219, 0.5]], "relaxed_in": "r²SCAN+U (U = 1 eV on Cr)", "starting_structure": "a measured one from the Crystallography Open Database"}, "values": {"mean_charges_e": {"Cs": 0.94, "Cr": 2.07, "F": -0.75}, "mean_basin_volumes_Å3": {"Cs": 33.7, "Cr": 7.5, "F": 14.8}}, "ground_state": {"method": "r²SCAN+U", "program": "our DFT code", "energy_above_hull_meV_per_atom": 0, "magnetic_order": "antiferromagnetic"}, "notes_on_the_results": {"notes": ["The basins leave out 3% of the cell, where the density is under 0.001 electrons per bohr³.", "The remaining notes are on the crystal's structure and ground state.", "In its magnetic order, a distortion shifts atoms by up to 0.01 Å, which is averaged out in the structure that is given."]}, "run_times": {"this_property": ["Our DFT code, r²SCAN+U single point with Bader charges (36 atoms, 80 k-points, spin-polarised): 73 s on 16 vCPUs (AMD EPYC)."]}}